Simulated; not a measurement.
{"formula": "CaCrF5", "space_group": "C2/c", "property": "infrared spectrum", "method": {"name": "r²SCAN+U (U = 1 eV on Cr), from the harmonic vibrations at Γ and the Born charges, with those charges from Berry phases, and with the electronic permittivity in HSE06", "program": "dft", "known_error": "In our tests of r²SCAN on 200 measured infrared and Raman lines of 41 crystals, half of the frequencies were within 1.6% and nine in ten within 7%, soft ones worst, but no intensity was compared with a measurement; none of those tests was on a magnet."}, "notes": ["In our tests HSE06's electronic permittivity was 5% below the measured one in MnO, and 7 to 25% below PBEsol+U's in four oxides.", "By symmetry, the optical modes are 8Ag + 10Bg, seen in Raman spectra alone; and 10Au + 11Bu, seen in infrared spectra alone.", "The lines are at their harmonic, transverse frequencies. Stability away from Γ wasn't calculated. Intensities are areas, averaged over directions and for a mole of the formula as it's written. A relative one has the largest as 100, and is null where symmetry forbids the line. Brackets give the direction of the field that is absorbed. Only the main shares of the kinetic energy are given. A line with no motion named may still stretch bonds.", "The remaining notes are on the crystal's structure and ground state.", "In our tests on five chlorides and bromides, the gap in r²SCAN with a U was up to 1.5 eV too narrow. We have tested no fluoride, whose gap may be several eV too narrow.", "r²SCAN+U can choose the wrong magnetic order, or give one to a crystal that really has none."], "values": {"infrared_active_lines": 21, "strongest_line_cm-1": 567, "its_intensity_km_per_mol": 715, "total_intensity_km_per_mol": 2382, "highest_polar_longitudinal_frequency_cm-1": 713, "lines": [{"frequency_cm-1": 42, "symmetry": "Bg", "relative_intensity": null, "raman_active": true, "kinetic_energy": "F 100%"}, {"frequency_cm-1": 51, "symmetry": "Bg", "relative_intensity": null, "raman_active": true, "kinetic_energy": "F 99%"}, {"frequency_cm-1": 71, "symmetry": "Ag", "relative_intensity": null, "raman_active": true, "kinetic_energy": "F 100%"}, {"frequency_cm-1": 124, "symmetry": "Bu (⊥ b)", "relative_intensity": 0, "raman_active": false, "kinetic_energy": "F 76%, Cr 21%"}, {"frequency_cm-1": 144, "symmetry": "Bu (⊥ b)", "relative_intensity": 8, "raman_active": false, "kinetic_energy": "F 57%, Ca 39%"}, {"frequency_cm-1": 146, "symmetry": "Au (∥ b)", "relative_intensity": 0, "raman_active": false, "kinetic_energy": "F 87%"}, {"frequency_cm-1": 154, "symmetry": "Ag", "relative_intensity": null, "raman_active": true, "kinetic_energy": "F 99%"}, {"frequency_cm-1": 177, "symmetry": "Ag", "relative_intensity": null, "raman_active": true, "kinetic_energy": "Ca 53%, F 47%"}, {"frequency_cm-1": 179, "symmetry": "Au (∥ b)", "relative_intensity": 5, "raman_active": false, "kinetic_energy": "F 81%"}, {"frequency_cm-1": 190, "symmetry": "Au (∥ b)", "relative_intensity": 11, "raman_active": false, "kinetic_energy": "F 76%"}, {"frequency_cm-1": 207, "symmetry": "Ag", "relative_intensity": null, "raman_active": true, "kinetic_energy": "F 63%, Ca 37%"}, {"frequency_cm-1": 210, "symmetry": "Bu (⊥ b)", "relative_intensity": 0, "raman_active": false, "kinetic_energy": "F 96%"}, {"frequency_cm-1": 229, "symmetry": "Bu (⊥ b)", "relative_intensity": 0, "raman_active": false, "kinetic_energy": "F 46%, Cr 30%, Ca 24%"}, {"frequency_cm-1": 236, "symmetry": "Bg", "relative_intensity": null, "raman_active": true, "kinetic_energy": "Ca 54%, F 46%"}, {"frequency_cm-1": 237, "symmetry": "Ag", "relative_intensity": null, "raman_active": true, "kinetic_energy": "F 96%"}, {"frequency_cm-1": 243, "symmetry": "Bg", "relative_intensity": null, "raman_active": true, "kinetic_energy": "F 51%, Ca 49%"}, {"frequency_cm-1": 247, "symmetry": "Bu (⊥ b)", "relative_intensity": 14, "raman_active": false, "kinetic_energy": "F 64%, Ca 27%"}, {"frequency_cm-1": 247, "symmetry": "Bg", "relative_intensity": null, "raman_active": true, "kinetic_energy": "F 98%"}, {"frequency_cm-1": 253, "symmetry": "Bu (⊥ b)", "relative_intensity": 12, "raman_active": false, "kinetic_energy": "F 70%, Ca 19%"}, {"frequency_cm-1": 256, "symmetry": "Au (∥ b)", "relative_intensity": 18, "raman_active": false, "kinetic_energy": "F 57%, Ca 38%"}, {"frequency_cm-1": 263, "symmetry": "Bg", "relative_intensity": null, "raman_active": true, "kinetic_energy": "F 90%"}, {"frequency_cm-1": 265, "symmetry": "Au (∥ b)", "relative_intensity": 0, "raman_active": false, "kinetic_energy": "F 90%"}, {"frequency_cm-1": 281, "symmetry": "Bg", "relative_intensity": null, "raman_active": true, "kinetic_energy": "Ca 77%, F 23%"}, {"frequency_cm-1": 284, "symmetry": "Au (∥ b)", "relative_intensity": 0, "raman_active": false, "kinetic_energy": "F 60%, Cr 39%"}, {"frequency_cm-1": 316, "symmetry": "Ag", "relative_intensity": null, "raman_active": true, "kinetic_energy": "F 95%"}, {"frequency_cm-1": 319, "symmetry": "Bu (⊥ b)", "relative_intensity": 32, "raman_active": false, "kinetic_energy": "F 60%, Cr 31%"}, {"frequency_cm-1": 324, "symmetry": "Au (∥ b)", "relative_intensity": 0, "raman_active": false, "kinetic_energy": "F 52%, Cr 40%"}, {"frequency_cm-1": 344, "symmetry": "Bu (⊥ b)", "relative_intensity": 6, "raman_active": false, "kinetic_energy": "Ca 36%, F 32%, Cr 32%"}, {"frequency_cm-1": 444, "symmetry": "Au (∥ b)", "relative_intensity": 0, "raman_active": false, "kinetic_energy": "Cr 70%, F 28%", "motion": "stretches Cr–F"}, {"frequency_cm-1": 480, "symmetry": "Bg", "relative_intensity": null, "raman_active": true, "kinetic_energy": "F 100%", "motion": "stretches Cr–F"}, {"frequency_cm-1": 485, "symmetry": "Ag", "relative_intensity": null, "raman_active": true, "kinetic_energy": "F 100%", "motion": "stretches Cr–F"}, {"frequency_cm-1": 501, "symmetry": "Bu (⊥ b)", "relative_intensity": 17, "raman_active": false, "kinetic_energy": "F 56%, Cr 43%", "motion": "stretches Cr–F"}, {"frequency_cm-1": 507, "symmetry": "Au (∥ b)", "relative_intensity": 64, "raman_active": false, "kinetic_energy": "F 53%, Cr 47%", "motion": "stretches Cr–F"}, {"frequency_cm-1": 518, "symmetry": "Bg", "relative_intensity": null, "raman_active": true, "kinetic_energy": "F 97%", "motion": "stretches Cr–F"}, {"frequency_cm-1": 524, "symmetry": "Bu (⊥ b)", "relative_intensity": 39, "raman_active": false, "kinetic_energy": "F 79%, Cr 21%", "motion": "stretches Cr–F"}, {"frequency_cm-1": 567, "symmetry": "Bu (⊥ b)", "relative_intensity": 100, "raman_active": false, "kinetic_energy": "F 61%, Cr 38%", "motion": "stretches Cr–F"}, {"frequency_cm-1": 588, "symmetry": "Ag", "relative_intensity": null, "raman_active": true, "kinetic_energy": "F 100%", "motion": "stretches Cr–F"}, {"frequency_cm-1": 600, "symmetry": "Au (∥ b)", "relative_intensity": 3, "raman_active": false, "kinetic_energy": "F 65%, Cr 35%", "motion": "stretches Cr–F"}, {"frequency_cm-1": 623, "symmetry": "Bg", "relative_intensity": null, "raman_active": true, "kinetic_energy": "F 97%", "motion": "stretches Cr–F"}]}, "structure": {"cell": {"a": 8.966, "b": 6.459, "c": 7.535, "beta": 114.91}, "sites": [["Ca", "4e", 0, 0.4554, 0.25], ["Cr", "4a", 0, 0, 0], ["F", "4e", 0, 0.0755, 0.25], ["F", "8f", 0.0124, 0.2933, 0.9712], ["F", "8f", 0.2299, 0.0219, 0.6186]], "relaxed_in": "r²SCAN+U (U = 1 eV on Cr)", "starting_structure": "a measured one from the Crystallography Open Database"}, "ground_state": {"method": "r²SCAN+U", "program": "dft", "energy_above_hull_meV_per_atom": 7, "magnetic_order": "antiferromagnetic"}, "notes_on_the_results": {"notes": ["The Born charges, as means over directions and each element's atoms, are 2.51 for Ca, 3.20 for Cr and −1.14 for F."]}, "run_times": {"this_property": ["r²SCAN+U finite-difference Γ-point phonons with their ground state (14 atoms, 48 k-points, spin-polarised): 12 min on 16 vCPUs (AMD EPYC).", "r²SCAN+U single point with Berry-phase polarisation, 22 runs (14 atoms, 48 k-points, spin-polarised): 57 to 99 s each on 4 vCPUs (AMD EPYC), summing to 30 min.", "HSE06 single point (14 atoms, 16 k-points, spin-polarised): 22 s on 16 vCPUs (AMD EPYC).", "HSE06 DFPT permittivity and Born charges with their ground state (14 atoms, 16 k-points, spin-polarised): 5.6 min on 16 vCPUs (AMD EPYC).", "Together these used 6.8 vCPU-hours."]}}